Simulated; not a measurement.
{"formula": "Gd3UO4Br4", "space_group": "Amm2", "property": "refractive index and optical absorption", "method": {"name": "r²SCAN+rVV10 by independent particles, moved to HSE06's gap, without excitons, local fields, phonons or spin–orbit coupling", "program": "dft", "known_error": "We have no test on magnets, and in our tests on 54 other crystals with direct gaps over 1.2 eV, it missed the refractive index measured below the gap by 3% on average."}, "notes": ["Spin–orbit coupling, which is left out, splits a partly filled f shell, and may change the gap and this spectrum markedly.", "The onsets share the error of HSE06's gap. We have no test on such magnets, and in our tests on four magnetic dioxides of actinides HSE06 missed the measured gap by 0.3 eV on average.", "The remaining notes are on the crystal's structure and ground state.", "A partly filled 5f shell has several states in r²SCAN, and a calculation can end in one that is up to 0.1 eV per atom above the lowest, with another gap and another ranking of the magnetic orders.", "The ground state's moments on uranium are the spins alone, without the orbital moments that spin–orbit coupling brings. The real moments on uranium, and their order, may be quite different, or they may vanish.", "r²SCAN puts the filled 5f levels of uranium too high and the empty ones too low, so the real gap may be much wider than r²SCAN's, as it was by 1.5 to 2 eV in our tests of three dioxides.", "The ground state's two gaps alone don't show whether spin–orbit coupling has inverted the bands.", "With spin–orbit coupling a gap in r²SCAN+rVV10 is usually too narrow, unless the bands are inverted, so it needn't be nearer the real one than the gap without.", "r²SCAN+rVV10 can choose the wrong magnetic order, or give one to a crystal that really has none."], "caution": "Some of these results are doubtful; see the notes after them.", "values": {"refractive_index_at_long_wavelengths": 2.09, "electronic_permittivity": 4.38, "refractive_index_at_589_nm": 2.23, "refractive_index_at_589_nm_by_polarisation": {"along a": 2.24, "along b": 2.33, "along c": 2.11}, "birefringence_at_long_wavelengths": 0.119, "birefringence_at_589_nm": 0.225, "abbe_number": null, "onset_of_direct_absorption_at_1_per_μm_eV": 2.32, "onset_above_band_gap_eV": 0.18, "onset_of_direct_absorption_at_10_per_μm_eV": 2.46, "direct_absorption_at_589_nm_per_μm": 0, "efficiency_of_an_ideal_solar_cell_0.5_μm_thick_by_direct_absorption_percent": 13.2}, "structure": {"cell": {"a": 3.898, "b": 7.866, "c": 15.803}, "sites": [["Gd", "2a", 0, 0, 0], ["Gd", "4e", 0.5, 0.2492, 0.1461], ["U", "2a", 0, 0, 0.4922], ["O", "2b", 0.5, 0, 0.0747], ["O", "2b", 0.5, 0, 0.5715], ["O", "4d", 0, 0.2511, 0.5731], ["Br", "2a", 0, 0, 0.2477], ["Br", "2a", 0, 0, 0.7428], ["Br", "4e", 0.5, 0.2386, 0.899]], "relaxed_in": "r²SCAN+rVV10", "starting_structure": "a calculated one, made by putting other elements into a structure from the Materials Project or the Crystallography Open Database and relaxing it with the learned potential PET-OMat"}, "ground_state": {"method": "r²SCAN+rVV10", "program": "dft", "energy_above_hull_meV_per_atom": 1, "magnetic_order": "antiferromagnetic"}, "notes_on_the_results": {"notes": ["Every transition is moved up by 1.46 eV, which makes the least direct gap 2.27 eV, as in HSE06. The band gap in HSE06 is 2.13 eV, and without phonons nothing is absorbed between the two.", "The transition across r²SCAN+rVV10's least direct gap is forbidden or nearly so: its Kane energy 2|p|²/m is under 0.01 eV. No transition at that point up to 3.0 eV higher has a mean Kane energy of 1 eV.", "The polarisations' onsets lie close together: their spread, from where one reaches 1 per μm to where all do, is 0.03 eV.", "Up to 9 eV, the mean ε₂, smoothed, has peaks of 1.5 at 2.5 eV, 0.78 at 3.8 eV and 0.70 at 4.4 eV.", "The mean index doesn't rise from 656 nm to 486, where it is 2.18 and 2.17, so it has no Abbe number.", "Sunlight (AM1.5G) offers 11.8 mA/cm² above the band gap of 2.13 eV, of which a film 500 nm thick on a mirror, with no reflection at its front, absorbs 7.9. With only the radiative loss of a perfect absorber with that gap, a film's efficiency would be 13.2%. That is as uncertain as the absorption near the edge.", "The shift exceeds the gap that it corrects, so the strength of the absorption near the edge is uncertain. Where that absorption is strong, the index is uncertain too, even at long wavelengths. In a magnet one shift for all transitions is crude, and those within an ion's own shell, which colour many such crystals, are missing. Local fields would lower the index and the absorption most for light polarised perpendicular to its layers. In our tests on four layered semiconductors, that index less the one within the layers was 0.2 to 0.6 too high, so a large birefringence may be half the real one, and a small one many times too small or of the wrong sign. With uranium, spin–orbit coupling could lower the edge by as much as 1.2 eV. If p, d or f levels of uranium form a band edge, spin–orbit coupling mixes them, which can brighten a weak or forbidden transition, though not one that parity forbids. r²SCAN+rVV10 misplaces the f levels of Gd and uranium, so the transitions from or to them are unreliable.", "The order of its spins splits polarisations that the given structure makes alike, so the spread of the onsets is unsure, and the birefringence may owe something to that order.", "The remaining notes are on the crystal's structure and ground state.", "In rougher runs, whose k-points may differ, another magnetic order has nearly the lowest one's energy, and a gap in r²SCAN+rVV10 that is about 0.4 eV narrower."]}, "run_times": {"this_property": ["HSE06 single point with band energies, 2 runs (24 atoms, 18 k-points, bands at 2 k-points, spin-polarised): 14 to 20 min each on 16 vCPUs (AMD EPYC).", "PBEsol+U single point, 2 runs (24 atoms, 6 k-points, spin-polarised): 26 s to 6.0 min each on 4 vCPUs (Intel Xeon).", "PBEsol+U search for the lowest filling of the orbitals (24 atoms, 6 k-points, spin-polarised, light settings): 6.2 min on 4 vCPUs (Intel Xeon).", "r²SCAN+rVV10 single point with independent-particle optics (24 atoms, 96 k-points, 189 empty bands, spin-polarised): 55 min on 32 vCPUs (AMD EPYC).", "r²SCAN+rVV10 single point with independent-particle optics (24 atoms, 96 k-points, 1 k-point for the optics, 130 empty bands, spin-polarised): 12 min on 16 vCPUs (Intel Xeon).", "Together these used 42 vCPU-hours."]}}